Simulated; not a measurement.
{"formula": "BaZnGe", "space_group": "P6_3/mmc", "property": "phonon spectrum", "method": {"name": "harmonic phonons by finite displacements in r²SCAN", "program": "The DFT code for the forces and phonopy 4.13 for the interpolation, with our own scripts for the force constants and sums", "known_error": "In our tests on crystals that r²SCAN makes metals without moments, the entropy at 298 K was typically 2% from the measured one and at worst 13% too low (13 crystals), the highest optical frequency at Γ, without any longitudinal shift, typically 4% and at worst 14% (14), and the zone's boundary wasn't tested."}, "notes": ["The force constants are from frozen waves at 4 distinct wavevectors, on a superlattice that is at least 8 Å across.", "The electrons are smeared by 0.15 eV, which weakens any anomaly that comes from the Fermi surface.", "On a superlattice under 10 Å across the displacements may be off by 5% or more, since it has few of the long waves on which they rest.", "The sums over the modes are given whether or not the crystal survives to each temperature, and leave out anharmonicity, thermal expansion and the electrons' part.", "The k-points can move a metal's low modes far: in our tests a denser mesh raised one by half in one metal, and made a large imaginary one real in another.", "An instability that the Fermi surface causes between the calculated wavevectors could be missed, as could a weak one to a uniform strain.", "The Debye temperature is that of a Debye spectrum with the same mean frequency, and can lie far from the usual one, which rests on the sound waves.", "The dispersion's lines are in the reciprocal axes of the conventional cell, and run from Γ up to the wave that doubles the primitive cell. A point with * is interpolated, which is least sure for the lowest branches, and can make a real mode imaginary. On a superlattice under 10 Å across, a low mode with * can be off by half or more, as one was in our test of HfVGe."], "structure": {"cell": {"a": 4.424, "c": 9.782}, "sites": [["Ba", "2a", 0, 0, 0], ["Zn", "2c", "1/3", "2/3", 0.25], ["Ge", "2d", "1/3", "2/3", 0.75]], "relaxed_in": "r²SCAN", "starting_structure": "a measured one from the Crystallography Open Database"}, "values": {"has_imaginary_modes": false, "highest_frequency_cm-1": 196, "optical_frequencies_at_gamma_cm-1": [66, 66, 67, 67, 88, 88, 95, 97, 97, 113, 118, 184, 184, 190, 190], "frequencies_at_zone_boundary_cm-1": {"A": [38, 38, 38, 38, 58, 58, 83, 83, 83, 83, 111, 111, 116, 116, 187, 187, 187, 187], "M": [61, 61, 68, 70, 71, 86, 89, 90, 97, 98, 118, 130, 154, 159, 172, 176, 188, 190], "L": [66, 66, 69, 69, 74, 74, 89, 89, 96, 96, 125, 125, 157, 157, 173, 173, 189, 189]}, "dispersion_cm-1": {"(ζ, 0, 0)": {"ζ = 0": [0, 0, 0, 66, 66, 67, 67, 88, 88, 95, 97, 97, 113, 117, 184, 184, 190, 190], "ζ = 1/8*": [22, 27, 45, 66, 67, 70, 71, 89, 92, 93, 100, 103, 113, 117, 184, 184, 190, 190], "ζ = 1/4*": [41, 50, 67, 68, 70, 79, 81, 90, 90, 101, 109, 115, 120, 122, 184, 186, 188, 190], "ζ = 3/8*": [56, 64, 66, 69, 70, 86, 87, 90, 94, 98, 117, 127, 137, 145, 180, 182, 187, 190], "ζ = 1/2": [61, 61, 68, 70, 71, 86, 89, 90, 97, 98, 118, 130, 154, 159, 172, 176, 188, 190]}, "(ζ, ζ, 0)": {"ζ = 0": [0, 0, 0, 66, 66, 67, 67, 88, 88, 95, 97, 97, 113, 117, 184, 184, 190, 190], "ζ = 1/6*": [48, 56, 68, 69, 71, 81, 88, 89, 95, 100, 114, 116, 121, 126, 183, 186, 188, 190], "ζ = 1/4*": [66, 67, 69, 71, 71, 85, 87, 95, 105, 106, 121, 127, 143, 144, 174, 176, 190, 193], "ζ = 1/3*": [69, 69, 69, 70, 81, 81, 90, 90, 114, 115, 125, 125, 154, 154, 166, 166, 190, 196], "ζ = 1/2": [61, 61, 68, 70, 71, 86, 89, 90, 97, 98, 118, 130, 154, 159, 172, 176, 188, 190]}, "(0, 0, ζ)": {"ζ = 0": [0, 0, 0, 66, 66, 67, 67, 88, 88, 95, 97, 97, 113, 117, 184, 184, 190, 190], "ζ = 1/8*": [10, 10, 16, 60, 60, 72, 72, 88, 88, 88, 97, 105, 113, 117, 184, 184, 190, 190], "ζ = 1/4*": [20, 20, 32, 54, 54, 76, 76, 79, 87, 87, 101, 111, 114, 116, 185, 185, 189, 189], "ζ = 3/8*": [29, 29, 46, 46, 46, 69, 80, 80, 85, 85, 106, 113, 115, 115, 186, 186, 188, 188], "ζ = 1/2": [38, 38, 38, 38, 58, 58, 83, 83, 83, 83, 111, 111, 116, 116, 187, 187, 187, 187]}}, "density_of_states": {"bin_width_cm-1": 10, "percent_of_modes": [0, 0, 0, 1, 2, 4, 14, 9, 10, 13, 4, 7, 8, 2, 2, 3, 1, 4, 13, 4]}, "mean_frequency_cm-1": 112, "mean_frequency_by_element_cm-1": {"Ba": 77, "Zn": 130, "Ge": 129}, "debye_temperature_of_the_mean_frequency_K": 215, "widest_gap_cm-1": 7, "branch_groups": [{"branches": 14, "range_cm-1": [0, 159], "kinetic_energy_percent": {"Ba": 42, "Zn": 32, "Ge": 26}}, {"branches": 4, "range_cm-1": [166, 196], "kinetic_energy_percent": {"Ge": 59, "Zn": 39}}], "zero_point_energy_meV_per_atom": 20.9, "vibrational_free_energy_meV_per_atom": {"50 K": 20, "100 K": 13, "200 K": -14, "298 K": -53, "600 K": -217, "1000 K": -494}, "vibrational_entropy_J_per_K_mol_atoms": {"50 K": 6.7, "100 K": 18.0, "200 K": 33.3, "298 K": 42.8, "600 K": 60.0, "1000 K": 72.7}, "isochoric_heat_capacity_J_per_K_mol_atoms": {"50 K": 12.1, "100 K": 19.9, "200 K": 23.5, "298 K": 24.3, "600 K": 24.8, "1000 K": 24.9}, "isochoric_specific_heat_at_298_K_J_per_g_K": 0.264, "mean_on_site_force_constant_N_per_m": {"Ba": 53, "Zn": 72, "Ge": 81}, "rms_displacement_along_one_axis_at_298_K_Å": {"Ba": 0.108, "Zn": 0.103, "Ge": 0.104}, "rms_displacement_along_one_axis_at_0_K_Å": {"Ba": 0.042, "Zn": 0.048, "Ge": 0.046}, "rms_displacement_by_axis_at_298_K_Å": {"Ba": {"c": 0.108, "perpendicular to c": 0.107}, "Zn": {"c": 0.107, "perpendicular to c": 0.101}, "Ge": {"c": 0.127, "perpendicular to c": 0.091}}}, "ground_state": {"method": "r²SCAN", "program": "dft", "energy_above_hull_meV_per_atom": 0, "magnetic_order": "none"}, "notes_on_the_results": {"notes": ["The zone's boundary is listed only where a wave doubles the cell. The softest mode there has 51% of its kinetic energy on Ba, 25% on Ge and 24% on Zn, and moves the atoms mostly perpendicular to c."]}, "run_times": {"this_property": ["r²SCAN single point (6 atoms, 864 k-points): 21 s on 4 vCPUs (AMD EPYC).", "r²SCAN single point, 15 runs: from 20 s (6 atoms, 864 k-points) to 55 s (12 atoms, 432 k-points) on 16 vCPUs (AMD EPYC), summing to 9.9 min.", "phonopy, phonon spectrum and thermal properties from given force constants (6 atoms): 2 s on 4 vCPUs (AMD EPYC).", "phonopy, phonon density of states from given force constants (6 atoms): 2 s on 4 vCPUs (AMD EPYC).", "phonopy, phonon dispersion from given force constants (6 atoms): 2 s on 4 vCPUs (AMD EPYC).", "Together these used 2.7 vCPU-hours."]}}